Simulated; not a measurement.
{"formula": "FeRh2Ir5", "space_group": "I4/mmm", "property": "magnetic ground state among collinear orders", "method": {"name": "r²SCAN", "program": "dft", "known_error": "On metals of V to Ni other than oxides and halides in our tests, it told rightly whether a magnet has a net moment or is an antiferromagnet in 82 of 96, made strong magnets' net moments 14% too large on average, and gave moments to 13 of 22 that have no magnetic order. Its competing phases and elements may have used any of our builds. Put on one zero, their energies agreed within 0.13 meV per atom in nine of ten, but about one magnetic run in fifty ended in another state."}, "notes": ["The moments are spins alone, and a site's is that within a sphere whose radius is about 0.4 of its atom's shortest bond.", "A label such as Ir2 counts that element's sites, in the structure's order.", "The values with spin–orbit coupling rest on a further run, with no atom moved and the spins started along c. All the others leave it out.", "r²SCAN puts the magnetic metals Cr, Fe and Co too low in energy beside many of their compounds, so one that has been made can seem unstable, most of all where that element is among its competing phases.", "Plain r²SCAN's moments in the antiferromagnetic metals that we tested were about right where the measured ones are large, but 1 to 2 μB too high where those are about 2 μB or less. Plain r²SCAN also gives moments, small or large, to many metals that have no magnetic order."], "caution": "Some of these results are doubtful; see the notes after them.", "structure": {"cell": {"a": 3.808, "c": 15.296}, "sites": [["Fe", "2a", 0, 0, 0], ["Rh", "4e", 0, 0, 0.2497], ["Ir", "2b", 0, 0, 0.5], ["Ir", "8g", 0, 0.5, 0.1244]], "relaxed_in": "r²SCAN", "starting_structure": "a calculated one from the Alexandria database"}, "values": {"magnetic_order": "antiferromagnetic", "kind_of_order_is_decided_in_this_method": true, "net_moment_μB_per_formula_unit": 0.0, "site_moments_μB": {"Fe": [3.2, -3.2], "Ir2": [0.03, -0.03]}, "with_spin_orbit": {"sizes_of_spin_moments_μB": {"Fe": 3.18}}, "without_it_on_the_same_k_points": {"sizes_of_spin_moments_μB": {"Fe": 3.2}}, "list_of_orders": [{"order": "the ground state's order (spins opposed in half of the Fe–Fe pairs at 3.82 Å and half at 8.09 Å)", "energy_meV_per_magnetic_atom": -80}, {"order": "spins opposed in none of the Fe–Fe pairs at 3.82 Å and all at 8.09 Å", "energy_meV_per_magnetic_atom": -0.4}, {"order": "parallel spins", "energy_meV_per_magnetic_atom": 0}, {"order": "spins opposed in all of the Fe–Fe pairs at 3.82 Å and half at 8.09 Å", "energy_meV_per_magnetic_atom": 52}]}, "ground_state": {"method": "r²SCAN", "program": "dft", "energy_above_hull_meV_per_atom": 22}, "notes_on_the_results": {"notes": ["By their coarse meshes of k-points, the list's energies can be several meV off.", "Spins are opposed in half of the Fe–Fe pairs at 3.81 Å and in all at 5.38 Å. The spins form alternating (101) layers, 3.7 Å apart.", "This is the lowest state found from five collinear starts. The list's distances and energies, per Fe, are from rougher runs with fewer k-points, on the structure relaxed from parallel spins. With the two compared states relaxed and with the full k-points, this state lies 92 meV per Fe below parallel spins. The list leaves out the state without moments, which lies at +899."]}}